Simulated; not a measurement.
{"formula": "Pd3Ag2Au6", "space_group": "C2/m", "property": "relaxed structure and formation energy", "method": {"name": "r²SCAN", "program": "dft", "known_error": "On alloys and other crystals with few anions or none in our tests, it missed measured formation enthalpies by 0.05 eV per atom and volumes by 1.5% on average. Its competing phases and elements may have used any of our builds. Put on one zero, their energies agreed within 0.13 meV per atom in nine of ten, but about one magnetic run in fifty ended in another state."}, "notes": ["A learned potential took the relaxation's first steps, and DFT finished it. No distortion of lower symmetry was looked for, except any that an order of spins or orbitals brings, so the crystal may be unstable against one.", "The values with spin–orbit coupling rest on a further run, with no atom moved. All the others leave it out.", "The hull is built from a list of measured and predicted phases of these elements, in the same method. Most of those were relaxed by a learned potential and then loosely by DFT, which in a few left the potential's cell as it was.", "In our tests the cohesive energies of 22 transition metals missed by 0.4 eV per atom on average, and a compound carries its elements' errors in proportion.", "The states at the Fermi level are averaged over about 0.1 eV.", "A label such as Pd1 counts that element's sites, in the structure's order.", "The formation energy is relative to fcc Pd (ferromagnetic in r²SCAN, unlike the real metal; the moments lower that metal by about 10 meV per Pd atom), fcc Ag and fcc Au.", "Our list of phases has no other structure of this formula, so none was compared."], "structure": {"cell": {"a": 9.035, "b": 4.08, "c": 10.31, "beta": 105.06}, "sites": [["Pd", "2a", 0, 0, 0], ["Pd", "4i", 0.0916, 0, 0.6349], ["Ag", "4i", 0.1807, 0, 0.2736], ["Au", "4i", 0.2725, 0, 0.9078], ["Au", "4i", 0.365, 0, 0.5447], ["Au", "4i", 0.454, 0, 0.1826]], "relaxed_in": "r²SCAN", "before_relaxation": {"source": "a calculated one from the Alexandria database", "space_group": "C2/m", "cell": {"a": 9.127, "b": 4.109, "c": 10.45, "beta": 105.24}, "sites": [["Pd", "2a", 0, 0, 0], ["Pd", "4i", 0.091, 0, 0.6347], ["Ag", "4i", 0.181, 0, 0.2735], ["Au", "4i", 0.2725, 0, 0.9079], ["Au", "4i", 0.365, 0, 0.5446], ["Au", "4i", 0.4541, 0, 0.1825]]}}, "values": {"formation_energy_eV_per_atom": -0.121, "energy_above_hull_meV_per_atom": 0, "cohesive_energy_eV_per_atom": 3.63, "band_gap_eV": 0.0, "states_at_fermi_level_per_eV_per_atom": 0.24, "unenhanced_sommerfeld_coefficient_mJ_per_K2_per_mol_of_atoms": 0.57, "density_g_per_cm3": 15.54, "volume_Å3_per_atom": 16.68, "magnetic_order": "none", "formation_energy_with_spin_orbit_eV_per_atom": -0.123, "band_gap_with_spin_orbit_eV": 0.0, "states_at_fermi_level_with_spin_orbit_per_eV_per_atom": 0.25, "dimensions_of_bonding": 3, "is_polar": false, "nearest_neighbours_Å": {"Au–Au": 2.82, "Pd–Pd": 2.84, "Pd–Ag": 2.85, "Pd–Au": 2.85}, "neighbours": {"Pd1": "10 Au (2 at 2.86 and 8 at 2.88 Å) and 2 Ag at 2.87 Å [cuboctahedron]", "Pd2": "1 Pd at 2.84 Å, 8 Au at 2.85 to 2.88 Å and 3 Ag (1 at 2.85 and 2 at 2.88 Å) [cuboctahedron]", "Ag": "4 Pd (1 at 2.85, 1 at 2.87 and 2 at 2.88 Å) and 8 Au (2 at 2.86 and 6 at 2.87 Å) [cuboctahedron]", "Au1": "6 Au at 2.86 to 2.89 Å, 4 Pd (2 at 2.86 and 2 at 2.88 Å) and 2 Ag at 2.87 Å [cuboctahedron]", "Au2": "4 Au (1 at 2.82, 1 at 2.86 and 2 at 2.89 Å), 5 Pd (2 at 2.85, 1 at 2.86 and 2 at 2.87 Å) and 3 Ag (1 at 2.86 and 2 at 2.87 Å) [cuboctahedron]", "Au3": "5 Au (2 at 2.86, 2 at 2.87 and 1 at 2.88 Å), 3 Ag (1 at 2.86 and 2 at 2.87 Å) and 4 Pd at 2.88 Å [cuboctahedron]"}, "lowest_mixture_of_other_formulas": [{"formula": "PdAgAu2", "space_group": "P4/mmm", "share_of_atoms": 0.582, "formation_energy_eV_per_atom": -0.122, "structure_is_from": "Alexandria"}, {"formula": "Pd2AgAu3", "space_group": "Fddd", "share_of_atoms": 0.218, "formation_energy_eV_per_atom": -0.126, "structure_is_from": "Alexandria"}, {"formula": "Pd3Au8", "space_group": "C2/m", "share_of_atoms": 0.2, "formation_energy_eV_per_atom": -0.099, "structure_is_from": "Alexandria"}], "energy_above_that_mixture_meV_per_atom": -2}, "notes_on_the_results": {"notes": ["The relaxed crystal is itself among the listed phases, one from Alexandria.", "No lower state came from starting with parallel spins."]}, "run_times": {"relaxation_and_ground_state": ["The learned potential PET-MAD, first guess at the structure, which DFT may not use (11 atoms): 12 s on 4 vCPUs (AMD EPYC).", "r²SCAN single point, 2 runs (11 atoms): 15 s (54 k-points, spin-polarised) and 17 s (200 k-points, light settings) on 4 vCPUs (AMD EPYC).", "r²SCAN single point, 3 runs (11 atoms): from 11 s (200 k-points, spin-polarised, light settings) to 16 s (540 k-points) on 16 vCPUs (AMD EPYC), summing to 39 s.", "r²SCAN relaxation, 2 runs (11 atoms): 14 s (240 k-points, 6 steps) and 28 s (540 k-points, 5 steps) on 16 vCPUs (AMD EPYC).", "r²SCAN single point with band energies (11 atoms, 288 k-points, bands at 341 k-points): 29 s on 16 vCPUs (AMD EPYC).", "r²SCAN single point with density of states (11 atoms, 120 k-points, 960-point k-mesh for the density of states): 19 s on 16 vCPUs (AMD EPYC).", "r²SCAN+SOC single point with density of states (11 atoms, 120 k-points, 960-point k-mesh for the density of states): 73 s on 16 vCPUs (AMD EPYC).", "Together these used 57 vCPU-minutes."]}}